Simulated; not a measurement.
{"formula": "C12H12ClN3O5", "space_group": "P-1", "property": "band gap", "method": {"name": "HSE06, without phonons or spin–orbit coupling, but for the values that name the coupling", "program": "dft", "known_error": ""}, "notes": ["Coordinates of k are in the reciprocal axes of the conventional cell."], "structure": {"cell": {"a": 8.903, "b": 9.331, "c": 9.528, "alpha": 63.25, "beta": 66.69, "gamma": 86.06}, "sites": [["C", "2i", 0.0259, 0.0325, 0.2626], ["C", "2i", 0.0389, 0.8262, 0.8054], ["C", "2i", 0.0427, 0.5021, 0.3128], ["C", "2i", 0.0711, 0.0947, 0.5771], ["C", "2i", 0.1355, 0.4826, 0.6306], ["C", "2i", 0.1761, 0.6383, 0.1787], ["C", "2i", 0.2005, 0.8149, 0.71], ["C", "2i", 0.2327, 0.0809, 0.4816], ["C", "2i", 0.297, 0.9398, 0.5486], ["C", "2i", 0.3453, 0.323, 0.6767], ["C", "2i", 0.3553, 0.1483, 0.7824], ["C", "2i", 0.349, 0.5888, 0.133], ["H", "2i", 0.0326, 0.2727, 0.0693], ["H", "2i", 0.1217, 0.7597, 0.4353], ["H", "2i", 0.1499, 0.0178, 0.1906], ["H", "2i", 0.3066, 0.0691, 0.7499], ["H", "2i", 0.2866, 0.1093, 0.9194], ["H", "2i", 0.3053, 0.1796, 0.3569], ["H", "2i", 0.359, 0.501, 0.0847], ["H", "2i", 0.3782, 0.5346, 0.2452], ["H", "2i", 0.406, 0.3619, 0.5387], ["H", "2i", 0.3966, 0.4039, 0.7057], ["H", "2i", 0.4205, 0.9241, 0.4773], ["H", "2i", 0.484, 0.1328, 0.76], ["O", "2i", 0.1519, 0.7781, 0.1138], ["O", "2i", 0.1702, 0.3402, 0.7219], ["O", "2i", 0.1821, 0.5516, 0.9105], ["O", "2i", 0.2407, 0.5964, 0.5093], ["O", "2i", 0.4215, 0.6714, 0.7037], ["N", "2i", 0.0026, 0.235, 0.5121], ["N", "2i", 0.0982, 0.3655, 0.3823], ["N", "2i", 0.2727, 0.67, 0.7792], ["Cl", "2i", 0.5005, 0.7597, 0.9721]], "relaxed_in": "r²SCAN+rVV10", "starting_structure": "a measured one from the Crystallography Open Database"}, "values": {"band_gap_eV": 2.8, "gap_type": "indirect, but nearly direct", "valence_top_at": "zone-boundary point k = (0, 0.5, 0.5)", "conduction_bottom_at": "Γ", "least_direct_gap_eV": 2.83, "least_direct_gap_at": "Γ", "band_gap_with_spin_orbit_eV": 2.8}, "ground_state": {"method": "r²SCAN+rVV10", "program": "dft", "energy_above_hull_meV_per_atom": 390, "band_gap_eV": 2.11, "magnetic_order": "none"}, "notes_on_the_results": {"notes": ["Spin–orbit coupling doesn't change the gap in r²SCAN on this structure, and so is taken not to change HSE06's."]}, "run_times": {"this_property": ["HSE06 single point with band energies (66 atoms, 18 k-points, bands at 6 k-points): 50 s on 32 vCPUs (Intel Xeon).", "r²SCAN single point, 2 runs (66 atoms): 14 s (18 k-points) and 20 s (64 k-points) on 16 vCPUs (AMD EPYC).", "r²SCAN single point with band energies, 2 runs (66 atoms, 18 k-points): 18 s (bands at 29 k-points) and 26 s (bands at 96 k-points) on 16 vCPUs (AMD EPYC).", "r²SCAN+SOC single point with band energies (66 atoms, 18 k-points, with a search for the band edges over many further k-points): 24 s on 16 vCPUs (AMD EPYC).", "Together these used 54 vCPU-minutes.", "Of these, the runs added for a study of the band edges with spin–orbit coupling (methods run: r²SCAN, r²SCAN+SOC) used 27 vCPU-minutes.", "A calculation may also rest on runs that weren't added for it."]}}